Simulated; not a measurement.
{"formula": "SrAm3V4O16", "space_group": "P-4m2", "property": "relaxed structure and formation energy", "method": {"name": "r²SCAN", "program": "dft", "known_error": "On compounds of Pa to Cm in our tests, with or without rVV10, it missed over 50 measured formation enthalpies by 0.07 to 0.08 eV per atom and 147 volumes by 2.2% on average."}, "notes": ["DFT took every step of the relaxation. No distortion of lower symmetry was looked for, except any that an order of spins or orbitals brings, so the crystal may be unstable against one.", "The values with spin–orbit coupling rest on a further run, with no atom moved and the spins started along c. All the others leave it out. With Pa to Cm we haven't tested the coupling's effect on the formation energy against measurement, and it can differ much between functionals and between programs.", "The hull is built from a list of measured and predicted phases of these elements, in the same method. Most of those were relaxed by a learned potential and then loosely by DFT, which in a few left the potential's cell as it was.", "In our tests the cohesive energies of 22 transition metals missed by 0.4 eV per atom on average, and a compound carries its elements' errors in proportion.", "In our tests the cohesive energies of Th to Cm missed by up to 1 eV per atom.", "The density takes Am's mass number as 243.", "The states at the Fermi level are averaged over about 0.1 eV.", "A label such as Am1 counts that element's sites, in the structure's order.", "Our list of phases has no other structure of this formula, so none was compared.", "Nearly all the compounds of Am from which the hull is built are copies of like elements' compounds, so a missing competing phase is likelier than usual.", "A partly filled 5f shell has several states in r²SCAN, and a calculation can end in one that is up to 0.1 eV per atom above the lowest, with another gap and another ranking of the magnetic orders. In our tests against measurement, r²SCAN bound trivalent americium too weakly, by about 0.8 eV for each Am atom, and tetravalent by 0.4. So it can make americium divalent where it really isn't.", "The moments on americium are the spins alone, without the orbital moment, which opposes the spin and is usually as large or larger. The real moments on americium, and their order, may be quite different, or they may vanish.", "Americium has no stable isotope, so this crystal is radioactive.", "r²SCAN puts the filled 5f levels of americium too high and the empty ones too low, which can close a gap, and then makes its magnetic order unreliable.", "Without a U, r²SCAN can turn an insulating oxide or halide with moments into a metal.", "r²SCAN can give a metal moments that are too large, or that the real one lacks, and can choose the wrong order."], "caution": "Some of these results are doubtful; see the notes after them.", "structure": {"cell": {"a": 7.281, "c": 6.43}, "sites": [["Sr", "1a", 0, 0, 0], ["Am", "1c", 0.5, 0.5, 0.5], ["Am", "2g", 0, 0.5, 0.2488], ["V", "1b", 0.5, 0.5, 0], ["V", "1d", 0, 0, 0.5], ["V", "2g", 0, 0.5, 0.7462], ["O", "4j", 0.1883, 0, 0.6601], ["O", "4j", 0.3261, 0, 0.082], ["O", "4k", 0.1847, 0.5, 0.5743], ["O", "4k", 0.3186, 0.5, 0.1695]], "relaxed_in": "r²SCAN", "before_relaxation": {"source": "a guess, made by putting other elements into another crystal's structure, with its cell estimated from like compounds, by learned potentials and a fit to DFT's volumes", "space_group": "P-4m2", "cell": {"a": 7.346, "c": 6.427}, "sites": [["Sr", "1a", 0, 0, 0], ["Am", "1c", 0.5, 0.5, 0.5], ["Am", "2g", 0, 0.5, 0.2471], ["V", "1b", 0.5, 0.5, 0], ["V", "1d", 0, 0, 0.5], ["V", "2g", 0, 0.5, 0.7455], ["O", "4j", 0.1875, 0, 0.6615], ["O", "4j", 0.3258, 0, 0.0791], ["O", "4k", 0.1828, 0.5, 0.5722], ["O", "4k", 0.32, 0.5, 0.1732]]}}, "values": {"formation_energy_eV_per_atom": -2.955, "energy_above_hull_meV_per_atom": 0, "cohesive_energy_eV_per_atom": 5.99, "band_gap_eV": 0.0, "states_at_fermi_level_per_eV_per_atom": 0.39, "unenhanced_sommerfeld_coefficient_mJ_per_K2_per_mol_of_atoms": 0.93, "density_g_per_cm3": 6.22, "volume_Å3_per_atom": 14.2, "magnetic_order": "ferrimagnetic", "kind_of_order_is_decided_in_this_method": false, "net_moment_μB_per_formula_unit": 5.65, "formation_energy_with_spin_orbit_eV_per_atom": -2.99, "band_gap_with_spin_orbit_eV": 0.0, "states_at_fermi_level_with_spin_orbit_per_eV_per_atom": 0.47, "dimensions_of_bonding": 3, "is_polar": false, "nearest_neighbours_Å": {"V–O": 1.68, "Am–O": 2.34, "Sr–O": 2.43}, "neighbours": {"Sr": "8 O (4 at 2.43 and 4 at 2.58 Å) [distorted SrO₈ triangular dodecahedron]", "Am1 and Am2": "8 O at 2.34 to 2.50 Å", "V1, V2 and V3": "4 O at 1.68 to 1.74 Å [VO₄ tetrahedron, angles 98 to 115°]", "O1 and O2": "1 V at 1.68 to 1.71 Å, 1 Am at 2.34 to 2.48 Å and 1 Sr at 2.43 to 2.58 Å", "O3 and O4": "1 V at 1.71 to 1.74 Å and 2 Am at 2.35 to 2.50 Å"}, "shortest_distances_of_other_pairs_Å": {"Am–V": 3.2, "Sr–V": 3.21, "V–V": 3.97, "Sr–Am": 3.98, "Am–Am": 3.98}, "lowest_mixture_of_other_formulas": [{"formula": "AmVO4", "space_group": "Fddd", "share_of_atoms": 0.75, "formation_energy_eV_per_atom": -3.009, "structure_is_by_analogy": true}, {"formula": "Sr2V2O7", "space_group": "P-1", "share_of_atoms": 0.229, "formation_energy_eV_per_atom": -3.033, "structure_is_from": "the Materials Project"}, {"formula": "O2", "space_group": "C2/m", "share_of_atoms": 0.021, "formation_energy_eV_per_atom": -0.028, "structure_is_from": "the Materials Project"}], "energy_above_that_mixture_meV_per_atom": -2}, "notes_on_the_results": {"notes": ["Through its 8 O, Sr shares edges with 4 Am and 2 V, and corners with 4 V. Through its 8 O, Am1 shares edges with 4 Am and 2 V, and corners with 4 V. Through its 8 O, Am2 shares edges with 2 Sr, 2 Am and 2 V, and corners with 4 V. Through its 4 O, V1 shares edges with 2 Am, and corners with 4 Am. Through its 4 O, V2 shares edges with 2 Sr, and corners with 4 Am. Through its 4 O, V3 shares edges with 2 Am, and corners with 2 Sr and 2 Am.", "The formation energy is relative to fcc Sr (ferromagnetic in r²SCAN, unlike the real metal; the moments lower that metal by about 8 meV per Sr atom), distorted double hcp Am (antiferromagnetic in r²SCAN, unlike the real metal), bcc V and O₂ molecules.", "The relaxed crystal is itself among the listed phases, one built by analogy with a form of SrCe₃V₄O₁₆.", "The magnetic order is undecided, since the lowest states are too close to rank with confidence.", "In its magnetic order, a distortion strains the crystal by up to 0.3% and shifts atoms by up to 0.08 Å, which is averaged out in the structure that is given. Before that averaging, Am1 has 8 O at 2.31 to 2.55 Å; half of Am2 has 8 O at 2.31 to 2.52 Å and half has 8 O at 2.34 to 2.54 Å."]}, "run_times": {"relaxation_and_ground_state": ["r²SCAN single point, 21 runs (24 atoms, spin-polarised): from 89 s (54 k-points, light settings) to 5.4 min (48 k-points, light settings) on 4 vCPUs (Intel Xeon), summing to 57 min.", "r²SCAN single point, 9 runs (spin-polarised): from 46 s (24 atoms, 36 k-points, light settings) to 8.9 min (48 atoms, 5×5×5 k-mesh) on 16 vCPUs, summing to 29 min.", "r²SCAN relaxation, 11 runs (spin-polarised): from 5.7 min (24 atoms, 108 k-points, 7 steps) to 34 min (48 atoms, 75 k-points, 9 steps) on 16 vCPUs, summing to 2.0 h.", "r²SCAN single point with band energies, 2 runs (24 atoms, 250 k-points, spin-polarised): 5.7 min (bands at 143 k-points) and 8.0 min (bands at 32 k-points) on 16 vCPUs (Intel Xeon).", "r²SCAN single point with density of states (24 atoms, 54 k-points, 432-point k-mesh for the density of states, spin-polarised): 2.1 min on 16 vCPUs (Intel Xeon).", "r²SCAN+SOC single point with density of states (24 atoms, 54 k-points, 432-point k-mesh for the density of states): 27 min on 16 vCPUs (Intel Xeon).", "Together these used 55 vCPU-hours."]}}